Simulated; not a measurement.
{"formula": "CaTiOsO6", "space_group": "C2", "property": "band gap", "method": {"name": "HSE06, without phonons or spin–orbit coupling", "program": "dft", "known_error": "In our one test on a magnet of a 4d or 5d metal HSE06's gap was about 2 eV wider than the measured one, and in 44 magnetic insulators of 3d metals it missed by 0.7 eV on average."}, "notes": ["Whether the gap is direct is judged in the zone of the magnetic cell, which is twice as large as the crystal's primitive cell and folds its bands.", "Spin–orbit coupling, which is left out, may change this gap.", "An atomic sphere holds only a third to three quarters of a 4d or 5d ion's spin.", "The remaining notes are on the crystal's structure and ground state.", "The magnetic orders were compared without spin–orbit coupling, which is strong on Os, and can change which is lowest.", "r²SCAN can choose the wrong magnetic order, or give one to a crystal that really has none."], "caution": "Some of these results are doubtful; see the notes after them.", "structure": {"cell": {"a": 11.178, "b": 8.794, "c": 5.172, "beta": 116.77}, "sites": [["Ca", "2a", 0, 0, 0], ["Ca", "2b", 0, 0.4749, 0.5], ["Ti", "4c", 0.2384, 0.815, 0.7552], ["Os", "4c", 0.2431, 0.6545, 0.2538], ["O", "4c", 0.1366, 0.6651, 0.8242], ["O", "4c", 0.1403, 0.8022, 0.3181], ["O", "4c", 0.1455, 0.4859, 0.275], ["O", "4c", 0.1461, 0.9892, 0.7821], ["O", "4c", 0.1466, 0.2912, 0.8278], ["O", "4c", 0.1499, 0.1706, 0.3363]], "relaxed_in": "r²SCAN", "starting_structure": "a calculated one, made by putting other elements into a structure from the Materials Project or the Crystallography Open Database and relaxing it with the learned potential PET-OMat"}, "values": {"band_gap_eV": 1.48, "gap_type": "indirect", "least_direct_gap_eV": 1.51, "band_gap_with_spin_orbit_eV": null, "sizes_of_the_largest_moments_within_atomic_spheres_μB": {"Os": 0.87, "O": 0.14}}, "ground_state": {"method": "r²SCAN", "program": "dft", "energy_above_hull_meV_per_atom": 42, "band_gap_eV": 0.33, "band_gap_with_spin_orbit_eV": 0.26, "magnetic_order": "antiferromagnetic"}, "notes_on_the_results": {"notes": ["HSE06 can hold up moments and open a false gap in a compound of a 4d or 5d metal that is really a metal, as many ruthenates and molybdates are.", "HSE06 with spin–orbit coupling isn't set up here for magnets. The change that the coupling makes in r²SCAN would leave a gap of 1.41 eV, but what it does to this partly filled shell there needn't hold in HSE06.", "The remaining notes are on the crystal's structure and ground state.", "The crystal's relaxation began in space group P312 with 9 atoms in the primitive cell, and didn't keep that symmetry.", "Against the structure on which the magnetic orders were first compared, the lowest one's relaxation strains the crystal by up to 1.4% and shifts atoms by up to 0.15 Å.", "The ground state's band edges weren't searched for again with spin–orbit coupling, so its gap with that may be too wide."]}, "run_times": {"this_property": ["HSE06 single point with band energies (36 atoms, 18 k-points, bands at 5 k-points, spin-polarised): 4.2 min on 16 vCPUs (Intel Xeon)."]}}